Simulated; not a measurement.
{"formula": "V8C3N2", "space_group": "C2/m", "property": "plasma frequency and Fermi velocity", "method": {"name": "r²SCAN", "program": "The DFT code and BoltzTraP2 26.3.1", "known_error": "In our tests on 28 metals, its plasma frequencies missed the measured ones by 13% in the median and were mostly too high, most of all in the magnets Fe and FeSn, at 1.7 and 2.6 times the measured."}, "notes": ["BoltzTraP2 interpolated the bands from 1098 irreducible k-points. The sums over the Fermi surface are at 300 K, without spin–orbit coupling. The plasma frequency is Drude's, unscreened. All electrons are taken to have one mean free path λ, which isn't calculated. Correlations that make electrons heavier are left out."], "values": {"plasma_frequency_eV": 3.06, "rms_fermi_velocity_1e5_m_per_s": 2.37, "resistivity_times_mean_free_path_1e-16_ohm_m2": 13.2, "lowest_plasma_frequency_eV": 2.63, "highest_plasma_frequency_eV": 3.26, "resistivity_times_mean_free_path_along_best_axis_1e-16_ohm_m2": 11.9, "resistivity_times_mean_free_path_along_worst_axis_1e-16_ohm_m2": 16.4}, "structure": {"cell": {"a": 9.946, "b": 5.733, "c": 4.96, "beta": 110.19}, "sites": [["V", "4i", 0.1244, 0, 0.751], ["V", "4i", 0.374, 0, 0.2607], ["V", "8j", 0.1246, 0.2448, 0.2582], ["C", "2a", 0, 0, 0], ["C", "4h", 0, 0.251, 0.5], ["N", "4i", 0.2509, 0, 0.5007]], "relaxed_in": "r²SCAN", "starting_structure": "a calculated one from the Alexandria database"}, "ground_state": {"method": "r²SCAN", "program": "dft", "energy_above_hull_meV_per_atom": 85, "magnetic_order": "none"}, "notes_on_the_results": {"notes": ["The plasma frequency is 3.26 eV at 14° from a, 3.24 along b and 2.63 at 14° from the normal to the ab plane, with a root mean square of 3.06. On their own k-mesh, these sums have 0.65 states per eV and atom at the Fermi level.", "The resistivity times λ is 11.9 × 10⁻¹⁶ Ω m² at 3° from [10−1], 12.0 along b and 16.4 at 24° from the normal to the ab plane, with a harmonic mean of 13.2."]}, "run_times": {"this_property": ["r²SCAN single point with band energies, 5 runs (13 atoms, 384 k-points): from 11 s (bands at 150 k-points) to 23 s (bands at 1,098 k-points) on 16 vCPUs (AMD EPYC), summing to 79 s.", "BoltzTraP2, band interpolation and Boltzmann transport, 3 runs (13 atoms, 8 bands): from 6 s (150 irreducible k-points) to 11 s (1,098 irreducible k-points) on 4 vCPUs (AMD EPYC), summing to 23 s.", "Together these used 23 vCPU-minutes."]}}